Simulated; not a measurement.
{"formula": "HfZr", "space_group": "P-6m2", "property": "relaxed structure and formation energy", "method": {"name": "r²SCAN", "program": "dft", "known_error": "On alloys and other crystals with few anions or none in our tests, it missed measured formation enthalpies by 0.05 eV per atom and volumes by 1.5% on average. Its competing phases and elements may have used any of our builds. Put on one zero, their energies agreed within 0.13 meV per atom in nine of ten, but about one magnetic run in fifty ended in another state."}, "notes": ["A learned potential took the relaxation's first steps, and DFT finished it. No distortion of lower symmetry was looked for, except any that an order of spins or orbitals brings, so the crystal may be unstable against one.", "The values with spin–orbit coupling rest on a further run, with no atom moved. All the others leave it out.", "The hull is built from a list of measured and predicted phases of these elements, in the same method. Most of those were relaxed by a learned potential and then loosely by DFT, which in a few left the potential's cell as it was.", "In our tests the cohesive energies of 22 transition metals missed by 0.4 eV per atom on average, and a compound carries its elements' errors in proportion.", "The states at the Fermi level are averaged over about 0.1 eV.", "The formation energy is relative to hcp Hf and ω-Zr (lower in r²SCAN than its usual form).", "Our list of phases has no other structure of this formula, so none was compared.", "The relaxed crystal is itself among the listed phases, one from the Materials Project."], "values": {"formation_energy_eV_per_atom": 0.008, "energy_above_hull_meV_per_atom": 31, "cohesive_energy_eV_per_atom": 6.02, "band_gap_eV": 0.0, "states_at_fermi_level_per_eV_per_atom": 0.68, "unenhanced_sommerfeld_coefficient_mJ_per_K2_per_mol_of_atoms": 1.6, "density_g_per_cm3": 9.77, "volume_Å3_per_atom": 22.92, "magnetic_order": "none", "formation_energy_with_spin_orbit_eV_per_atom": 0.006, "band_gap_with_spin_orbit_eV": 0.0, "states_at_fermi_level_with_spin_orbit_per_eV_per_atom": 0.69, "dimensions_of_bonding": 3, "is_polar": false, "nearest_neighbours_Å": {"Hf–Zr": 3.16}, "neighbours": {"Hf": "6 Zr at 3.16 Å and 6 Hf at 3.22 Å [anticuboctahedron]", "Zr": "6 Hf at 3.16 Å and 6 Zr at 3.22 Å [anticuboctahedron]"}, "lowest_mixture_of_other_formulas": [{"formula": "HfZr2", "space_group": "P6/mmm", "share_of_atoms": 0.75, "formation_energy_eV_per_atom": -0.03, "structure_is_from": "OQMD"}, {"formula": "Hf", "share_of_atoms": 0.25}], "energy_above_that_mixture_meV_per_atom": 31}, "structure": {"cell": {"a": 3.22, "c": 5.104}, "sites": [["Hf", "1a", 0, 0, 0], ["Zr", "1d", "1/3", "2/3", 0.5]], "relaxed_in": "r²SCAN", "before_relaxation": {"source": "a calculated one from the Materials Project", "space_group": "P-6m2", "cell": {"a": 3.219, "c": 5.1}, "sites": [["Hf", "1a", 0, 0, 0], ["Zr", "1d", "1/3", "2/3", 0.5]]}}, "notes_on_the_results": {"notes": ["No lower state came from starting with parallel or opposed spins."]}, "run_times": {"relaxation_and_ground_state": ["The learned potential PET-MAD, first guess at the structure, which DFT may not use (2 atoms): 14 s on 4 vCPUs (AMD EPYC).", "r²SCAN single point, 9 runs: from 4 s (2 atoms, 1,352 k-points, light settings) to 23 s (4 atoms, 784 k-points, spin-polarised, light settings) on 4 vCPUs, summing to 1.7 min.", "r²SCAN relaxation, 2 runs (2 atoms): 14 s (5,733 k-points, 4 steps) and 37 s (2,560 k-points, 5 steps) on 4 vCPUs.", "r²SCAN single point with band energies (2 atoms, 1,152 k-points, bands at 326 k-points): 6 s on 4 vCPUs (AMD EPYC 9R45).", "r²SCAN single point with density of states (2 atoms, 3,564 k-points): 17 s on 4 vCPUs (Intel Xeon Platinum 8488C).", "r²SCAN+SOC single point with density of states (2 atoms, 3,564 k-points): 19 s on 4 vCPUs (AMD EPYC).", "Together these used 14 vCPU-minutes."]}}